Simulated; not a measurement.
{"formula": "Li4PrEr3Te8", "space_group": "R-3m", "property": "band gap", "method": {"name": "HSE06, without phonons or spin–orbit coupling, but for the values that name the coupling", "program": "our DFT code", "known_error": "In our tests on six semiconductors with 4f electrons in the core, HSE06's gap was narrower than the measured one, mostly an edge of absorption, by 0.35 eV on average and by up to 0.6."}, "notes": ["Whether the gap is direct is left open, since the calculated cell is nearly 4 copies of a smaller one, whose bands it folds together.", "Real 4f levels can lie within the gap, and absorb light below it.", "The remaining notes are on the crystal's structure and ground state.", "Pr and Er are calculated as trivalent, with their 4f electrons held in the core, so those moments and levels are left out. Their PAW files are pslibrary's, regenerated with an added f projector that was set by agreement with VASP.", "The ground state's values with spin–orbit coupling are our DFT code's without it, plus the changes that VASP finds in r²SCAN, since our DFT code can't add it with our PAW files that hold 4f electrons in the core."], "caution": "The crystal's structure or ground state is in some doubt; see the notes after the results.", "values": {"band_gap_eV": 1.51, "gap_type": null, "least_direct_gap_eV": null, "band_gap_with_spin_orbit_eV": 1.22}, "structure": {"cell": {"a": 8.665, "c": 21.069}, "sites": [["Li", "3a", 0, 0, 0], ["Li", "9e", 0.5, 0, 0], ["Pr", "3b", 0, 0, 0.5], ["Er", "9d", 0.5, 0, 0.5], ["Te", "6c", 0, 0, 0.2503], ["Te", "18h", 0.1615, 0.8385, 0.0811]], "relaxed_in": "r²SCAN+rVV10", "starting_structure": "a calculated one from the Alexandria database"}, "ground_state": {"method": "r²SCAN+rVV10", "program": "our DFT code", "energy_above_hull_meV_per_atom": 9, "band_gap_eV": 1.2, "band_gap_with_spin_orbit_eV": 0.91, "magnetic_order_without_4f_moments": "none"}, "notes_on_the_results": {"notes": ["The gap with spin–orbit coupling is HSE06's, less the 0.29 eV that the coupling takes from the gap in VASP's r²SCAN on this structure. That is only an estimate, and may be too wide, since VASP's band edges weren't searched for. The coupling can't be added in our DFT code, since our PAW files with 4f electrons in the core are only scalar-relativistic.", "The remaining notes are on the crystal's structure and ground state.", "The ground state's band edges weren't searched for again with spin–orbit coupling, so its gap with that may be too wide."]}, "run_times": {"this_property": ["Our DFT code, HSE06 single point with band energies (16 atoms, 50 k-points, bands at 1 k-point): 3.2 min on 16 vCPUs (Intel Xeon)."]}}